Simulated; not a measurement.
{"formula": "Sc4InGeC2", "space_group": "P-6m2", "property": "orbital make-up of the electronic states", "method": {"name": "r²SCAN, with Löwdin's projections of the states", "program": "our DFT code", "known_error": "In our tests on 61 crystals, our DFT code and VASP agreed within 0.05 eV on a centre and 1 point on a share nine times in ten, but another choice of orbitals often changes a share by 10 to 60% of itself, and typically moves a centre by 0.1 eV, or by 0.3 for an early metal's d and 0.7 for a metal's p."}, "notes": ["Our DFT code projects the states on free atoms' orbitals, made orthogonal by Löwdin's method, and our own script averages over energy, so counts and shares are approximate.", "A shell's centre is the mean energy of the middle 80% of its filled states, over all its element's atoms, and its marks are the means around their 10% and 90% points. Its count includes its share of the bonds, so a formally empty shell has one too.", "Energies are from the Fermi level, and states are counted down to −17 eV. A shell may have gaps between its marks, so its centre is a mean and needn't be a level. Weight in a distant band can pull a mark far out, and the centre too.", "Densities of states are of both spins, and are converged to about 5%, except beside narrow peaks and in dips. Those at the Fermi level are averaged over about 0.1 eV, so beside a steep edge they take in its tail.", "The rest of the states lies in shells that aren't named, such as most elements' outer s, or in no orbital, as between the atoms. Most metals' empty p shells aren't projected on, so their neighbours' counts and shares take in part of that weight.", "The d shell of Sc is wide enough to take in part of the neighbours' states, so its weight in the filled states and at the Fermi level can be too high.", "These states are calculated without spin–orbit coupling, which would split In 5p."], "structure": {"cell": {"a": 3.333, "c": 14.641}, "sites": [["Sc", "2g", 0, 0, 0.3467], ["Sc", "2h", "1/3", "2/3", 0.1789], ["In", "1a", 0, 0, 0], ["Ge", "1d", "1/3", "2/3", 0.5], ["C", "2i", "2/3", "1/3", 0.262]], "relaxed_in": "r²SCAN", "starting_structure": "a calculated one from the Open Quantum Materials Database"}, "values": {"filled_shells": {"Sc 3d": {"electrons_per_atom": 1.7, "centre_eV": null, "lower_mark_eV": null, "upper_mark_eV": -0.6}, "In 5s": {"electrons_per_atom": 1.3, "centre_eV": -4.85, "lower_mark_eV": -7.4, "upper_mark_eV": -1.8}, "In 5p": {"electrons_per_atom": 2.3, "centre_eV": -1.89, "lower_mark_eV": null, "upper_mark_eV": -0.2}, "Ge 4s": {"electrons_per_atom": 1.6, "centre_eV": -7.95, "lower_mark_eV": -9.5, "upper_mark_eV": -4.8}, "Ge 4p": {"electrons_per_atom": 2.9, "centre_eV": -1.99, "lower_mark_eV": null, "upper_mark_eV": -0.8}, "C 2p": {"electrons_per_atom": 3.5, "centre_eV": -1.95, "lower_mark_eV": -3.2, "upper_mark_eV": -1.1}}, "states_at_the_fermi_level_per_eV_per_atom": 0.26, "mean_states_per_eV_per_atom_in_ranges_from_the_fermi_level": {"−1.5 to 0 eV": 0.69, "−0.3 to 0 eV": 0.4, "0 to 0.3 eV": 0.27, "0 to 1.5 eV": 0.38}, "shares_at_the_fermi_level_percent": {"Sc 3d": 47, "In 5p": 27, "Ge 4p": 15, "In 5s": 3, "C 2p": 2, "Ge 4s": 1, "the rest": 5}, "states_at_the_fermi_level_per_eV_per_atom_of_its_element": {"Sc 3d": 0.24, "In 5s": 0.071, "In 5p": 0.55, "Ge 4s": 0.021, "Ge 4p": 0.32, "C 2p": 0.017}}, "ground_state": {"method": "r²SCAN", "program": "our DFT code", "energy_above_hull_meV_per_atom": 15, "magnetic_order": "none"}, "notes_on_the_results": {"notes": ["Part of Sc 3d lies far down, among the s bands, which pull its lower mark down to −7.2 eV, and can pull its centre too, which comes out at −2.08 eV, so neither is given as a value.", "Part of In 5p lies far down, among the s bands, which pull its lower mark down to −6.0 eV, so that isn't given as a value.", "Part of Ge 4p lies far down, among the s bands, which pull its lower mark down to −4.9 eV, so that isn't given as a value.", "Within 1.5 eV of the Fermi level the density of states, per eV and atom and averaged over about 0.1 eV, is highest (1.89) at −1.20 eV. It stays above half of that from −1.43 to −1.07 eV. Within 1.5 eV of the Fermi level it is lowest (0.21) at +0.10 eV."]}, "run_times": {"this_property": ["Our DFT code, r²SCAN single point with density of states (8 atoms, 432 k-points, 2,645-point k-mesh for the density of states): 51 s on 4 vCPUs (AMD EPYC)."]}}